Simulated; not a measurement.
{"formula": "Ca3AgGa2", "space_group": "Cmmm", "property": "relaxed structure and formation energy", "method": {"name": "r²SCAN", "program": "dft", "known_error": "On alloys and other crystals with few anions or none in our tests, it missed measured formation enthalpies by 0.05 eV per atom and volumes by 1.5% on average. Its competing phases and elements may have used any of our builds. Put on one zero, their energies agreed within 0.13 meV per atom in nine of ten, but about one magnetic run in fifty ended in another state."}, "notes": ["A learned potential took the relaxation's first steps, and DFT finished it. No distortion of lower symmetry was looked for, except any that an order of spins or orbitals brings, so the crystal may be unstable against one.", "The hull is built from a list of measured and predicted phases of these elements, in the same method. Most of those were relaxed by a learned potential and then loosely by DFT, which in a few left the potential's cell as it was.", "In our tests the cohesive energies of 22 transition metals missed by 0.4 eV per atom on average, and a compound carries its elements' errors in proportion.", "The states at the Fermi level are averaged over about 0.1 eV.", "A label such as Ca1 counts that element's sites, in the structure's order.", "The formation energy is relative to fcc Ca, fcc Ag and α-Ga.", "Our list of phases has no other structure of this formula, so none was compared."], "values": {"formation_energy_eV_per_atom": -0.413, "energy_above_hull_meV_per_atom": 46, "cohesive_energy_eV_per_atom": 2.88, "band_gap_eV": 0.0, "states_at_fermi_level_per_eV_per_atom": 0.53, "unenhanced_sommerfeld_coefficient_mJ_per_K2_per_mol_of_atoms": 1.25, "density_g_per_cm3": 4.15, "volume_Å3_per_atom": 24.53, "magnetic_order": "none", "dimensions_of_bonding": 3, "is_polar": false, "nearest_neighbours_Å": {"Ca–Ga": 3.15, "Ca–Ag": 3.17}, "neighbours": {"Ca1": "4 Ag at 3.17 Å, 4 Ga at 3.19 Å and 6 Ca (2 at 3.65 and 4 at 3.67 Å)", "Ca2": "6 Ga (2 at 3.15 and 4 at 3.17 Å), 2 Ag at 3.17 Å and 6 Ca (2 at 3.65, 2 at 3.66 and 2 at 3.67 Å)", "Ag": "8 Ca at 3.17 Å and 2 Ag at 3.65 Å", "Ga": "8 Ca (2 at 3.15, 4 at 3.17 and 2 at 3.19 Å)"}, "shortest_distances_of_other_pairs_Å": {"Ga–Ga": 3.64, "Ag–Ga": 3.68}, "lowest_mixture_of_other_formulas": [{"formula": "Ca8Ga7", "space_group": "P2_13", "share_of_atoms": 0.625, "formation_energy_eV_per_atom": -0.519, "structure_is_by_analogy": true}, {"formula": "CaAg", "space_group": "Cmcm", "share_of_atoms": 0.25, "formation_energy_eV_per_atom": -0.306, "structure_is_from": "the Materials Project"}, {"formula": "CaAgGa", "space_group": "Imm2", "share_of_atoms": 0.125, "formation_energy_eV_per_atom": -0.464, "structure_is_by_analogy": true}], "energy_above_that_mixture_meV_per_atom": 46}, "structure": {"cell": {"a": 5.182, "b": 15.577, "c": 3.646}, "sites": [["Ca", "2a", 0, 0, 0], ["Ca", "4i", 0, 0.3331, 0], ["Ag", "2c", 0.5, 0, 0.5], ["Ga", "4j", 0, 0.1681, 0.5]], "relaxed_in": "r²SCAN", "before_relaxation": {"source": "a calculated one from the Alexandria database", "space_group": "Cmmm", "cell": {"a": 5.174, "b": 15.532, "c": 3.737}, "sites": [["Ca", "2a", 0, 0, 0], ["Ca", "4i", 0, 0.3332, 0], ["Ag", "2c", 0.5, 0, 0.5], ["Ga", "4j", 0, 0.1692, 0.5]]}}, "notes_on_the_results": {"notes": ["No lower state came from starting with parallel or opposed spins."]}, "run_times": {"relaxation_and_ground_state": ["The learned potential PET-MAD, first guess at the structure, which DFT may not use (6 atoms): 13 s on 4 vCPUs (AMD EPYC).", "r²SCAN single point, 8 runs: from 7 s (6 atoms, 240 k-points, light settings) to 30 s (12 atoms, 120 k-points, spin-polarised, light settings) on 4 vCPUs (AMD EPYC), summing to 2.0 min.", "r²SCAN single point, 3 runs (12 atoms, spin-polarised, light settings): from 10 s to 13 s (both of those: 144 k-points) on 16 vCPUs (AMD EPYC), summing to 35 s.", "r²SCAN relaxation (6 atoms, 280 k-points, 7 steps): 27 s on 4 vCPUs (AMD EPYC).", "r²SCAN relaxation (6 atoms, 640 k-points, 4 steps): 11 s on 16 vCPUs (AMD EPYC).", "r²SCAN single point with band energies (6 atoms, 288 k-points, bands at 254 k-points): 6 s on 16 vCPUs (AMD EPYC).", "Together these used 25 vCPU-minutes."]}}